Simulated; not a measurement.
{"formula": "La2FeCrO6", "space_group": "P2_1/c", "property": "magnetic ground state among collinear orders", "method": {"name": "r²SCAN+U (U = 2.5 eV on Fe and 1 eV on Cr)", "program": "dft", "known_error": "On oxides and halides with a U in our tests, it told rightly whether a magnet has a net moment or is an antiferromagnet in 158 of 184, missed measured ordered moments by 0.3 μB on average, and gave an order to 10 of 11 that really have none. Its competing phases and elements may have used one too. Put on one zero, their energies agreed within 0.13 meV per atom in nine of ten, but about one magnetic run in fifty ended in another state."}, "notes": ["The moments are spins alone, and a site's is that within a sphere whose radius is about 0.4 of its atom's shortest bond.", "A label such as O1 counts that element's sites, in the structure's order.", "In our tests on oxides, the gap in r²SCAN with a U missed measured ones by 0.5 eV on average, and was about as often too wide as too narrow."], "caution": "Some of these results are doubtful; see the notes after them.", "structure": {"cell": {"a": 5.539, "b": 5.546, "c": 9.59, "beta": 125.31}, "sites": [["La", "4e", 0.2438, 0.0298, 0.7501], ["Fe", "2a", 0, 0, 0], ["Cr", "2d", 0.5, 0, 0.5], ["O", "4e", 0.1805, 0.2153, 0.4605], ["O", "4e", 0.2454, 0.7194, 0.4605], ["O", "4e", 0.3262, 0.0137, 0.2522]], "relaxed_in": "r²SCAN+U (U = 2.5 eV on Fe and 1 eV on Cr)", "starting_structure": "a calculated one from the Materials Project"}, "values": {"magnetic_order": "ferrimagnetic", "kind_of_order_is_decided_in_this_method": true, "net_moment_μB_per_formula_unit": 2.0, "magnetisation_T": 0.19, "site_moments_μB": {"Fe": 3.97, "Cr": -2.31, "O1": 0.08, "O2": 0.09, "O3": 0.09}, "list_of_orders": [{"order": "the ground state's order (spins opposed in all of the Cr–Fe pairs at 3.92 Å and none of the Fe–Fe pairs at 5.55 Å)", "energy_meV_per_magnetic_atom": -21}, {"order": "spins opposed in 5/6 of the Cr–Fe pairs at 3.92 Å and 1/3 of the Fe–Fe pairs at 5.55 Å", "energy_meV_per_magnetic_atom": -19.4}, {"order": "spins opposed in 2/3 of the Cr–Fe pairs at 3.92 Å and half of the Fe–Fe pairs at 5.55 Å", "energy_meV_per_magnetic_atom": -18.5}, {"order": "parallel spins", "energy_meV_per_magnetic_atom": 0}]}, "ground_state": {"method": "r²SCAN+U", "program": "dft", "energy_above_hull_meV_per_atom": 9}, "notes_on_the_results": {"notes": ["By their coarse meshes of k-points, the list's energies can be several meV off.", "Spins are opposed in all of the Cr–Fe pairs at 3.92 Å and in none of the Cr–Cr pairs at 5.54 Å. The pairs that O bridges at over 140° are Cr–O–Fe at 3.92 Å (156 to 157°), all opposed.", "This is the lowest state found from 20 collinear starts. The list's distances and energies, per Fe or Cr atom, are from rougher runs with fewer k-points, on the structure relaxed from parallel spins. With the two compared states relaxed and with the full k-points, this state lies 24 meV per Fe or Cr atom below parallel spins. The list leaves out further states, from −16.8 up."]}}